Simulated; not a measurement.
{"formula": "Cd4As2Br3", "space_group": "Pa-3", "property": "relaxed structure and ground state", "method": {"name": "vdW-DF3-opt2", "program": "VASP 6.6.1", "in_general": "The crystal is relaxed with density functional theory in VASP, a plane-wave PAW code, using vdW-DF3-opt2, a nonlocal van der Waals functional, with spin. DFT starts from a learned potential's guess (PET-MAD or PET-OMat) where that lies near the starting structure, and from the starting structure too where the guess goes far. A few collinear magnetic orders are tried wherever a moment survives, and the relaxation keeps the starting symmetry unless such an order lowers it. All this is at 0 K, for perfectly ordered crystals, without zero-point energy, spin–orbit coupling or a Hubbard U. VASP gives the energies, forces and stresses, and our own optimiser moves the atoms and the cell, with the stress corrected for the finite cutoff."}, "structure": {"cell": {"a": 12.685}, "sites": [["Cd", "8c", 0.2197, 0.2197, 0.2197], ["Cd", "24d", 0.0134, 0.7485, 0.475], ["As", "8c", 0.1021, 0.1021, 0.1021], ["As", "8c", 0.4451, 0.4451, 0.4451], ["Br", "24d", 0.0668, 0.7384, 0.6895]], "relaxed_in": "vdW-DF3-opt2", "starting_structure": "a measured one from the Crystallography Open Database", "before_relaxation": {"space_group": "Pa-3", "cell": {"a": 12.625}, "sites": [["Cd", "8c", 0.2197, 0.2197, 0.2197], ["Cd", "24d", 0.0124, 0.7491, 0.4737], ["As", "8c", 0.1024, 0.1024, 0.1024], ["As", "8c", 0.4452, 0.4452, 0.4452], ["Br", "24d", 0.0683, 0.738, 0.6875]]}}, "values": {"volume_Å3_per_atom": 28.35, "density_g_per_cm3": 5.46, "formation_energy_eV_per_atom": -0.482, "band_gap_eV": 0.93, "least_direct_gap_eV": 0.93, "magnetic_order": "none"}, "measured": ["Measured at 150 K: a = 12.625 Å (Kars et al., Acta Crystallographica E, 2014; COD 2239407). The relaxed volume is 1.4% larger. In the measured cell, the relaxed fractional coordinates put every atom within 0.04 Å of its measured place."], "notes_on_the_results": {"notes": ["Relaxed Cd₄As₂Br₃: space group Pa-3, 72 atoms in the primitive cell, 28.35 Å³ per atom, 5.46 g/cm³", "Neighbours: Cd1 has 1 As at 2.58 Å and 3 Br at 2.79 Å [CdAsBr₃, with angles of 88 and 126°]. Cd2 has 2 As at 2.56 and 2.58 Å and 2 Br at 2.81 and 3.00 Å [CdAs₂Br₂, with angles of 86 to 140°]. As1 has 4 Cd (3 at 2.56 and 1 at 2.58 Å). As2 has 1 As at 2.41 Å and 3 Cd at 2.58 Å. Br has 3 Cd (1 at 2.79, 1 at 2.81 and 1 at 3.00 Å). The shortest Cd–Cd distance is 3.87 Å.", "Formation energy: −0.482 eV per atom, from hcp Cd (space group P6_3/mmc), grey As (space group R-3m) and solid Br₂ (space group Cmce).", "Magnetism: no moments survive from a start with parallel spins.", "Band gap (vdW-DF3-opt2): 0.93 eV, direct, at Γ."]}, "run_times": {"this_calculation": ["The learned potential PET-MAD, first guess at the structure, which DFT may not use (72 atoms): 17 s on 4 vCPUs (AMD EPYC).", "VASP, vdW-DF3-opt2 single point, 3 runs (72 atoms): from 13 min (4 k-points, spin-polarised, light settings) to 29 min (16 k-points) on 32 vCPUs (AMD EPYC), summing to 65 min.", "The learned potential PET-OMat, finite-difference Hessian to precondition DFT's relaxation (72 atoms): 12 s on 4 vCPUs (AMD EPYC).", "VASP, vdW-DF3-opt2 relaxation (72 atoms, 2×2×2 k-mesh, 3 steps): 57 min on 32 vCPUs (AMD EPYC).", "VASP, vdW-DF3-opt2 single point with band energies (72 atoms, 3×3×3 k-mesh, bands at 20 k-points): 77 min on 32 vCPUs (AMD EPYC).", "Together these used 106 vCPU-hours."]}}